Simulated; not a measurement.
{"formula": "C26H34N8NiO6S2", "space_group": "P-1", "property": "electric field gradients and quadrupole couplings", "method": {"name": "r²SCAN+rVV10", "program": "our DFT code", "known_error": "In our tests on 74 crystals, none a known magnet or with a U, 83 quadrupole couplings lay typically 10% from the measured ones, but small ones can be far off, and in four salts with nearly degenerate d orbitals Fe's Mössbauer splittings were mostly 1.6 to 3 times too large."}, "notes": ["The gradients are for atoms at rest. Vzz is the tensor's principal value of largest size. A coupling is the size of eQVzz/h, for the isotope's tabulated quadrupole moment Q (Stone, IAEA, INDC(NDS)-0833, 2021). A site's number counts its element's sites in the structure's order.", "The gradient at Ni is less sure than the known error says. In our repeats of gradients over 0.3 × 10²¹ V/m² that passed our other checks, our DFT code's and VASP's sizes differed by over a quarter at 17 of 48 sites of Ni and 12 of 44 of Ir, against 4% of all others.", "The gradients are those of the magnetic state, whose order, uneven filling of the orbitals or slight distortion can give a site a gradient or an asymmetry that the structure's symmetry forbids. Where it makes a site's atoms differ, the largest is given. An NQR line leaves out the hyperfine field of that order, which would split it.", "Our tests had no ²H, and no ¹⁴N in a molecule. Where water or a CH₃, NH₃ or NH₄ group turns, a measured coupling is an average, and can be far smaller.", "The remaining notes are on the crystal's structure and ground state.", "Without a U, the gap in r²SCAN+rVV10 of a compound with moments on an open d shell can be several times too narrow.", "r²SCAN+rVV10 can choose the wrong magnetic order, or give one to a crystal that really has none."], "caution": "Some of these results are doubtful; see the notes after them.", "values": {"sites": {"N1": {"Vzz_1e21_V_per_m2": -3.47, "asymmetry": 0.12, "Vzz_axis": "along b (towards a neighbouring H)", "isotope": "14N", "quadrupole_coupling_size_MHz": 1.72, "highest_NQR_line_MHz": 1.34}, "N2": {"Vzz_1e21_V_per_m2": -3.15, "asymmetry": 0.16, "Vzz_axis": "towards a neighbouring C", "isotope": "14N", "quadrupole_coupling_size_MHz": 1.55, "highest_NQR_line_MHz": 1.23}, "N3": {"Vzz_1e21_V_per_m2": -6.17, "asymmetry": 0.02, "Vzz_axis": "at 51° to its shortest bond (to C)", "isotope": "14N", "quadrupole_coupling_size_MHz": 3.05, "highest_NQR_line_MHz": 2.3}, "N4": {"Vzz_1e21_V_per_m2": -2.34, "asymmetry": 0.45, "Vzz_axis": "at 61° to its shortest bond (to O)", "isotope": "14N", "quadrupole_coupling_size_MHz": 1.16, "highest_NQR_line_MHz": 0.998}, "H1": {"Vzz_1e21_V_per_m2": 2.69, "asymmetry": 0.08, "isotope": "2H", "quadrupole_coupling_size_MHz": 0.186, "highest_NQR_line_MHz": 0.143}, "H2": {"Vzz_1e21_V_per_m2": 2.65, "asymmetry": 0.08, "isotope": "2H", "quadrupole_coupling_size_MHz": 0.183, "highest_NQR_line_MHz": 0.141}, "H3": {"Vzz_1e21_V_per_m2": 2.64, "asymmetry": 0.09, "isotope": "2H", "quadrupole_coupling_size_MHz": 0.183, "highest_NQR_line_MHz": 0.141}, "H4": {"Vzz_1e21_V_per_m2": 2.7, "asymmetry": 0.1, "isotope": "2H", "quadrupole_coupling_size_MHz": 0.187, "highest_NQR_line_MHz": 0.144}, "H5": {"Vzz_1e21_V_per_m2": 1.79, "asymmetry": 0.03, "isotope": "2H", "quadrupole_coupling_size_MHz": 0.123, "highest_NQR_line_MHz": 0.094}, "H6": {"Vzz_1e21_V_per_m2": 2.9, "asymmetry": 0.08, "isotope": "2H", "quadrupole_coupling_size_MHz": 0.2, "highest_NQR_line_MHz": 0.154}, "H7": {"Vzz_1e21_V_per_m2": 2.7, "asymmetry": 0.08, "isotope": "2H", "quadrupole_coupling_size_MHz": 0.187, "highest_NQR_line_MHz": 0.144}, "H8": {"Vzz_1e21_V_per_m2": 2.84, "asymmetry": 0.03, "isotope": "2H", "quadrupole_coupling_size_MHz": 0.196, "highest_NQR_line_MHz": 0.148}, "H9": {"Vzz_1e21_V_per_m2": 2.72, "asymmetry": 0.05, "isotope": "2H", "quadrupole_coupling_size_MHz": 0.188, "highest_NQR_line_MHz": 0.143}, "H10": {"Vzz_1e21_V_per_m2": 2.74, "asymmetry": 0.03, "isotope": "2H", "quadrupole_coupling_size_MHz": 0.189, "highest_NQR_line_MHz": 0.144}, "H11": {"Vzz_1e21_V_per_m2": 2.79, "asymmetry": 0.07, "isotope": "2H", "quadrupole_coupling_size_MHz": 0.193, "highest_NQR_line_MHz": 0.148}, "H12": {"Vzz_1e21_V_per_m2": 2.7, "asymmetry": 0.08, "isotope": "2H", "quadrupole_coupling_size_MHz": 0.187, "highest_NQR_line_MHz": 0.144}, "H13": {"Vzz_1e21_V_per_m2": 2.69, "asymmetry": 0.03, "isotope": "2H", "quadrupole_coupling_size_MHz": 0.186, "highest_NQR_line_MHz": 0.141}, "H14": {"Vzz_1e21_V_per_m2": 2.64, "asymmetry": 0.09, "isotope": "2H", "quadrupole_coupling_size_MHz": 0.183, "highest_NQR_line_MHz": 0.141}, "H15": {"Vzz_1e21_V_per_m2": 2.82, "asymmetry": 0.04, "isotope": "2H", "quadrupole_coupling_size_MHz": 0.195, "highest_NQR_line_MHz": 0.148}, "H16": {"Vzz_1e21_V_per_m2": 2.53, "asymmetry": 0.07, "isotope": "2H", "quadrupole_coupling_size_MHz": 0.175, "highest_NQR_line_MHz": 0.134}, "H17": {"Vzz_1e21_V_per_m2": 2.64, "asymmetry": 0.05, "isotope": "2H", "quadrupole_coupling_size_MHz": 0.182, "highest_NQR_line_MHz": 0.139}, "Ni": {"Vzz_1e21_V_per_m2": -5.48, "asymmetry": 0.15, "isotope": "61Ni", "quadrupole_coupling_size_MHz": 21.4, "highest_NQR_line_MHz": 10.8}, "C1": {"Vzz_1e21_V_per_m2": 3.78, "asymmetry": 0.14}, "C2": {"Vzz_1e21_V_per_m2": 3.82, "asymmetry": 0.05}, "C3": {"Vzz_1e21_V_per_m2": 1.91, "asymmetry": 0.36}, "C4": {"Vzz_1e21_V_per_m2": 3.31, "asymmetry": 0.84}, "C5": {"Vzz_1e21_V_per_m2": -3.24, "asymmetry": 0.09}, "C6": {"Vzz_1e21_V_per_m2": 3.6, "asymmetry": 0.27}, "C7": {"Vzz_1e21_V_per_m2": -0.94, "asymmetry": 0.87}, "C8": {"Vzz_1e21_V_per_m2": 1.64, "asymmetry": 0.46}, "C9": {"Vzz_1e21_V_per_m2": 2.82, "asymmetry": 0.48}, "C10": {"Vzz_1e21_V_per_m2": 3.95, "asymmetry": 0.15}, "C11": {"Vzz_1e21_V_per_m2": 2.72, "asymmetry": 0.72}, "C12": {"Vzz_1e21_V_per_m2": 3.63, "asymmetry": 0.15}, "C13": {"Vzz_1e21_V_per_m2": 3.57, "asymmetry": 0.12}, "O1": {"Vzz_1e21_V_per_m2": 11.8, "asymmetry": 0.96, "isotope": "17O", "quadrupole_coupling_size_MHz": 7.3, "highest_NQR_line_MHz": 1.94}, "O2": {"Vzz_1e21_V_per_m2": -21.3, "asymmetry": 0.83, "isotope": "17O", "quadrupole_coupling_size_MHz": 13.2, "highest_NQR_line_MHz": 3.59}, "O3": {"Vzz_1e21_V_per_m2": -21.1, "asymmetry": 0.86, "isotope": "17O", "quadrupole_coupling_size_MHz": 13.1, "highest_NQR_line_MHz": 3.54}, "S": {"Vzz_1e21_V_per_m2": 21.3, "asymmetry": 0.05, "isotope": "33S", "quadrupole_coupling_size_MHz": 35.7, "highest_NQR_line_MHz": 17.9}}}, "structure": {"cell": {"a": 7.095, "b": 9.708, "c": 11.229, "alpha": 96.5, "beta": 106.57, "gamma": 98.95}, "sites": [["N", "2i", 0.1095, 0.3685, 0.2178], ["N", "2i", 0.1622, 0.1623, 0.9435], ["N", "2i", 0.2359, 0.897, 0.0278], ["N", "2i", 0.3722, 0.775, 0.5552], ["H", "2i", 0.0443, 0.6369, 0.647], ["H", "2i", 0.0206, 0.6417, 0.9742], ["H", "2i", 0.0492, 0.4924, 0.8772], ["H", "2i", 0.087, 0.5338, 0.3482], ["H", "2i", 0.1063, 0.2583, 0.2106], ["H", "2i", 0.0993, 0.1455, 0.4136], ["H", "2i", 0.2238, 0.4068, 0.4152], ["H", "2i", 0.2092, 1.003, 0.5793], ["H", "2i", 0.2203, 0.8835, 0.8392], ["H", "2i", 0.3026, 0.6477, 0.8115], ["H", "2i", 0.3096, 0.5457, 0.2031], ["H", "2i", 0.3179, 0.381, 0.1173], ["H", "2i", 0.3692, 0.6446, 0.973], ["H", "2i", 0.4252, 0.4181, 0.2849], ["H", "2i", 0.4301, 0.7477, 0.3335], ["H", "2i", 0.4449, 0.8065, 0.1443], ["H", "2i", 0.4611, 0.8834, 0.9402], ["Ni", "1a", 0, 0, 0], ["C", "2i", 0.0572, 0.6066, 0.8892], ["C", "2i", 0.0926, 0.4217, 0.3429], ["C", "2i", 0.1674, 0.0561, 0.3952], ["C", "2i", 0.1859, 0.0223, 0.2732], ["C", "2i", 0.1925, 0.2225, 0.8632], ["C", "2i", 0.2271, 0.9766, 0.4874], ["C", "2i", 0.265, 0.6813, 0.8964], ["C", "2i", 0.2844, 0.9075, 0.252], ["C", "2i", 0.3008, 0.843, 0.9214], ["C", "2i", 0.3055, 0.4334, 0.2049], ["C", "2i", 0.3137, 0.8609, 0.4621], ["C", "2i", 0.3263, 0.8683, 0.1355], ["C", "2i", 0.349, 0.8307, 0.3474], ["O", "2i", 0.1203, 0.0941, 0.186], ["O", "2i", 0.3403, 0.8021, 0.6574], ["O", "2i", 0.4514, 0.6744, 0.531], ["S", "2i", 0.2367, 0.3072, 0.7541]], "relaxed_in": "r²SCAN+rVV10", "starting_structure": "a measured one from the Crystallography Open Database"}, "ground_state": {"method": "r²SCAN+rVV10", "program": "our DFT code", "energy_above_hull_meV_per_atom": 272, "magnetic_order": "ferromagnetic", "kind_of_order_is_decided_in_this_method": false}, "notes_on_the_results": {"notes": ["By Löwdin's projections, N1's p orbital along the axis of Vzz holds 1.39 electrons, and the two across it 1.22 each on average; N2's p orbital along the axis of Vzz holds 1.44 electrons, and the two across it 1.27 each on average; N3's p orbital along the axis of Vzz holds 1.53 electrons, and the two across it 1.20 each on average. These counts move charge from anions to cations, so they compare only between sites with like neighbours, and to about 0.03 electron. In our tests such counts followed large changes of a gradient, but not always those of about 10%.", "Where the asymmetry is near 1, Vzz's sign and axis say little.", "The remaining notes are on the crystal's structure and ground state.", "Its volume ends 7% smaller than in the measured structure from which it began. The calculation leaves out thermal and zero-point expansion.", "The magnetic order is undecided, since the lowest states are too close to rank with confidence. The spins lie 7.1 Å or more apart and hardly couple, so they would be paramagnetic at all but the lowest temperatures."]}, "run_times": {"this_property": ["Our DFT code, r²SCAN+rVV10 single point with electric field gradients (77 atoms, 72 k-points, spin-polarised): 3.0 min on 16 vCPUs (Intel Xeon).", "Our DFT code, r²SCAN+rVV10 single point (77 atoms, 72 k-points, spin-polarised): 2.4 min on 16 vCPUs (Intel Xeon).", "Together these used 86 vCPU-minutes."]}}